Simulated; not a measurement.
{"reaction": "[CoCl₂(H₂O)₄] + Cl⁻ ⇌ [CoCl₃(H₂O)₃]⁻ + H₂O", "what": "Binding of Cl⁻, to give Co(II) with 3 × chloride, at a net charge of −1", "ligand": {"name": "chloride", "as_a_neutral_molecule": "HCl", "SMILES_without_its_movable_protons,_and_with_its_donors_numbered": "[Cl-:1]"}, "about": "An equilibrium in water at 25 °C and infinite dilution, of the sort that decides what wet etches, cleans and polishes dissolve and keep in solution. A complex here has one central atom, and is given in its lowest form found, with whatever number of bound waters that has. Ions and ligands are crossed to fill series, so many of these species would really precipitate, polymerise or react further, or form too slowly to be seen, and none of that is considered.", "series": ["Binding of Cl⁻, to give M(II) with 3 × chloride, at a net charge of −1", "Binding of L, with a charge of −1, to give Co(II) with 3 × L, at a net charge of −1", "Binding of Cl⁻, to give Co(II) with n × chloride, at a net charge of +2 − n"], "method": {"solvent": "There are two models of the water, both inside a continuum. The fuller one gives each solute 12 explicit outer waters, beyond any that are bound to its centre. The other has no outer waters. The continuum has no hydrogen bonds, and hydrates small or highly charged ions too weakly, so without outer waters a reaction that neutralises charge is often too favourable by many powers of ten.", "structures": "The learned potential OrbMol-v2, with a cheap continuum and corrections from DFT, searched the number of bound waters, the donors, the protons' places, the shape and the conformation. The lowest forms were then relaxed in B3LYP-D4 by PySCF, in C-PCM water with SMD's radii, with def2-SVP on H to F, def2-TZVP on heavier atoms (less the main groups' f functions), and diffuse functions on N, chalcogens and halogens. They were ranked by their free energy in ωB97M-V, the main method, less 8 kJ/mol for each bound water, which is our estimate of its gain from outer waters. The lowest was given outer waters, as were any close second and any likely form with one or two more bound waters, which may last only among outer ones. The lowest of those was then taken, by that method and the potential's vibrations, or by DFT's own where those were in doubt. It's used in every method. The model with no outer waters uses the form from which that cluster was begun, which needn't be its own lowest. Except under its clusters, a species is described below as it is with no outer waters.", "outer_waters": "The learned potential searched about 250 arrangements of the outer waters on that form, and B3LYP-D4 relaxed the whole of the likeliest cluster in which the solute keeps its protons and ligands. Its vibrations are from one-sided differences of DFT's forces, less the potential's estimate of their anharmonic error. A solute X has the chemical potential of X(H₂O)₁₂, less that of (H₂O)₁₂ at a twelfth of the liquid's concentration. One minimum so stands for the liquid's many arrangements. Bound waters may come off as it relaxes, which leaves more than 12 outer ones, and those further ones are subtracted at water's own chemical potential. The solute's conformation isn't searched again among the waters, so it may keep an inner hydrogen bond that they would really open. A free ligand, or an ion with only water's ligands, usually has the mean of two or three independent searches. Any CCSD(T) value with outer waters is ωB97M-V's, plus what CCSD(T) changes in the reaction without them, in which each proton is for this counted as H₃O⁺ less H₂O. There is none if a species has another form among the waters.", "free_energies": "All methods share the terms for nuclear motion: a rigid rotor with B3LYP-D4's unscaled harmonic vibrations, from differences of its forces, with Grimme's free-rotor entropy for modes under about 100 cm⁻¹. Small imaginary wavenumbers, which waters' nearly free turns often give, count as real. The terms include the spin's multiplicity and the symmetry number, which for a complex and its clusters is that of its donors on the nearest ideal polyhedron, halved if it's chiral and its ligand isn't. A linear complex has the whole molecule's, if that is larger. Other forms, conformers and orbital degeneracy aren't counted. Solutes are at 1 mol/L, and water is the pure liquid.", "stand_ins": "So it searched again, with a closed-shell element standing in for the centre, for the forms and outer waters of [CoCl₃(H₂O)₃]⁻. DFT relaxed both results with the real element, and the second was taken if it was clearly lower or a new form.", "energies": "Final energies are single points by PySCF, in the def2-TZVPD basis with density fitting, in SMD's continuum of water at 25 °C, with SMD18's radii for Br and I and at least 2 Å for each metal. Elements past Kr have def2's scalar-relativistic core potentials, and there is no other relativity, no spin–orbit coupling and no counterpoise correction. The second continuum is C-PCM, with 1.2 times the van der Waals radii (1.32 Å for H, and at least 2.4 Å for metals) and no surface tensions. The values in a vacuum are on the same structures. There most ions with two or more negative charges don't bind their last electrons, which only the basis holds in. Open shells are unrestricted. Several fillings of the centre's open shell were tried where its levels lie close.", "water": "With outer waters, a water molecule's chemical potential is the step from (H₂O)₁₂ to (H₂O)₁₃, by the means of about 16 searches of each. Without them, it's that of one molecule in the continuum, at 55.34 mol/L.", "properties": "Charges, spins and Wiberg's bond orders are of ωB97M-V's orbitals in SMD, in intrinsic atomic orbitals that are built on the free atoms' Hartree–Fock orbitals. The frontier levels are that calculation's too, where the lowest empty one is often a diffuse state, and the dipole is about the centre of mass.", "tests": "Of 464 species that were searched again with twice the starts, 13 came out over 14 kJ/mol lower with outer waters, which is 2.5 powers of ten in a constant, and 13 as much higher. The largest fall was 25 kJ/mol. Of 925 searches of outer waters on ions that had several, 1 ended over 25 kJ/mol above their middle one, or the lower of two. Such a stray is left out, but wouldn't be noticed in a complex with a ligand, which nearly always has only one. In 189 reactions with no outer waters, ωB97M-V/def2-QZVPPD was 2.9 kJ/mol from the main method on average (4.2% of their free energies' mean size). In 189 reactions with no outer waters, ωB97M-V by Psi4 was 0.9 kJ/mol from the main method on average (1.3% of their free energies' mean size).", "runs": "The runs below include those on rival forms, whose warnings needn't apply to the forms that are used."}, "results": [{"model": "with 12 outer waters", "equation": "[CoCl₂(H₂O)₄] + Cl⁻ ⇌ [CoCl₃(H₂O)₃]⁻ + H₂O", "known_error": "Against 553 binding constants that were measured, or follow from measured constants, ωB97M-V's values with 12 outer waters were 2.5 powers of ten off on average (50% of their mean size), with a mean error of +1.8. The other methods' average misses were: PBE0-D3(BJ) 3.3, r²SCAN-D4 2.9, CCSD(T) 2.5 (on 131). Between like-charged cases that differ only in the ion or the ligand, the 2741 changes were off by 67% of their measured mean size, and 92% of the 1754 of a power of ten or more had the right sign. Within one oxidation state, the 2708 changes were off by 67% of their measured mean size, and 92% of the 1736 of a power of ten or more had the right sign. The check of ωB97M-V, whose marks were 2 powers of ten, 50% and 85%, was missed. For the 270 with a ligand that we class, like this one, as binding by one donor, the mean error was +0.3, with a standard deviation of 1.9. For the 16 with this case's charges, the mean error was −0.1, with a standard deviation of 2.0. For the 52 with this ion, the mean error was +2.8, with a standard deviation of 2.4. For the 39 with this ligand, the mean error was −1.0, with a standard deviation of 2.0.", "scatter": "Independent searches of one solute's outer waters scatter by about 6 kJ/mol, which here is a standard deviation of about 1.5 in the value.", "log₁₀ K of binding": {"ωB97M-V": -3.2, "PBE0-D3(BJ)": -3.6, "r²SCAN-D4": -3.2}, "agreement": "The 3 methods agree in sign, and span 0.4, or 12% of ωB97M-V's value. They share the structures and the model of the water, whose errors aren't in that spread."}, {"model": "with no outer waters", "equation": "[CoCl₂(H₂O)₄] + Cl⁻ ⇌ [CoCl₃(H₂O)₃]⁻ + H₂O", "known_error": "Against 553 binding constants that were measured, or follow from measured constants, ωB97M-V's values with no outer waters were 9.3 powers of ten off on average (185% of their mean size), with a mean error of +9.3. The other methods' average misses were: PBE0-D3(BJ) 10.0, r²SCAN-D4 10.1, LC-ωPBE-D3(BJ) 10.4, CCSD(T) 9.1 (on 188). Between like-charged cases that differ only in the ion or the ligand, the 2741 changes were off by 121% of their measured mean size, and 93% of the 1754 of a power of ten or more had the right sign. Within one oxidation state, the 2708 changes were off by 120% of their measured mean size, and 93% of the 1736 of a power of ten or more had the right sign. The check of ωB97M-V, whose marks were 2 powers of ten, 50% and 85%, was missed. For the 270 with a ligand that we class, like this one, as binding by one donor, the mean error was +6.9, with a standard deviation of 5.1. For the 16 with this case's charges, the mean error was +8.7, with a standard deviation of 4.2. For the 52 with this ion, the mean error was +7.8, with a standard deviation of 5.1. For the 39 with this ligand, the mean error was +8.3, with a standard deviation of 4.2.", "log₁₀ K of binding": {"ωB97M-V": 4.1, "PBE0-D3(BJ)": 4.8, "r²SCAN-D4": 4.8, "LC-ωPBE-D3(BJ)": 4.6}, "agreement": "The 4 methods agree in sign, and span 0.7, or 17% of ωB97M-V's value. They share the structures and the model of the water, whose errors aren't in that spread.", "in_another_continuum": {"ωB97M-V in C-PCM": 2.2}}], "free_energy's_parts_kJ_per_mol": {"ωB97M-V energy in a vacuum": -128.2, "ωB97M-V SMD solvation": 109.4, "B3LYP-D4 nuclear motion, with spin and symmetry": -4.8, "total with no outer waters": -23.6, "ωB97M-V change to the model with outer waters": 41.9, "total with 12 outer waters": 18.2}, "species": [{"species": "[CoCl₂(H₂O)₄]", "spin": "quartet", "spins_tried": ["quartet"], "ωB97M-V_⟨S²⟩": 3.755, "coordination_number": 6, "shape": "octahedral", "opposite_each_other": ["Cl and Cl", "H₂O and H₂O", "H₂O and H₂O"], "bonds_to_the_centre": [{"donor": "Cl", "B3LYP-D4_lengths_Å": [2.391, 2.437], "ωB97M-V_bond_orders": [0.27, 0.23]}, {"donor": "H₂O", "B3LYP-D4_lengths_Å": [2.158, 2.158, 2.173, 2.173], "ωB97M-V_bond_orders": [0.15, 0.14, 0.14, 0.14]}], "ωB97M-V_charges_e": {"Co": 1.35, "Cl, on average": -0.82, "H₂O, on average": 0.07}, "ωB97M-V_spin_on_the_centre": 2.78, "most_positive_proton": {"on": "O", "ωB97M-V_charge_e": 0.429, "B3LYP-D4_bond_length_Å": 0.971}, "ωB97M-V_levels_eV": {"highest filled": -9.307, "lowest empty": 0.52}, "ωB97M-V_dipole_D": 5.73, "ωB97M-V_SMD_solvation_energy_kJ_per_mol": -133.1, "B3LYP-D4_zero_point_energy_kJ_per_mol": 259.9, "symmetry_number": 8, "searched": {"relaxations by the learned potential": 396, "constitutions ranked by DFT": 18, "forms that DFT began to relax": 13}, "other_forms": [{"form": "[CoCl₂(H₂O)₃]", "spin": "quartet", "shape": "trigonal bipyramidal", "donors": {"Cl": 2, "H₂O": 3}, "free_energy_above_it_with_no_outer_waters_kJ_per_mol": {"ωB97M-V": -1.1, "PBE0-D3(BJ)": -7.5, "r²SCAN-D4": -4.3, "LC-ωPBE-D3(BJ)": -8.5}}, {"form": "[CoCl₂(H₂O)₂]", "spin": "quartet", "shape": "tetrahedral", "donors": {"Cl": 2, "H₂O": 2}, "free_energy_above_it_with_no_outer_waters_kJ_per_mol": {"ωB97M-V": 2.2, "PBE0-D3(BJ)": -9.2, "r²SCAN-D4": -1.1, "LC-ωPBE-D3(BJ)": -11.8}}], "forms_compared_with_outer_waters": {"about": "Each is from its own search, and as DFT left it. Their free energies are by ωB97M-V and the learned potential's vibrations, and are unsure by about 10 kJ/mol. ", "forms": [{"form": "[CoCl₂(H₂O)₄]", "spin": "quartet", "shape": "octahedral", "donors": {"Cl": 2, "H₂O": 4}, "free_energy_kJ_per_mol": 0}, {"form": "[CoCl₂(H₂O)₃]", "spin": "quartet", "shape": "trigonal bipyramidal", "donors": {"Cl": 2, "H₂O": 3}, "free_energy_kJ_per_mol": 15}]}, "its_clusters_with_outer_waters": [{"hydrogen_bonds_given_to_the_outer_waters": 8, "hydrogen_bonds_taken_from_them": 8, "ωB97M-V_charge_on_them_e": 0.18, "B3LYP-D4_bonds_to_the_centre_Å": {"Cl": [2.534, 2.592], "H₂O": [2.093, 2.096, 2.121, 2.164]}, "ωB97M-V_chemical_potential_less_that_with_no_outer_waters_kJ_per_mol": -17.3}]}, {"species": "Cl⁻", "spin": "singlet", "ωB97M-V_most_negative_donor's_charge_e": -1.0, "ωB97M-V_levels_eV": {"highest filled": -8.9, "lowest empty": 2.17}, "ωB97M-V_dipole_D": 0.0, "ωB97M-V_SMD_solvation_energy_kJ_per_mol": -269.7, "B3LYP-D4_zero_point_energy_kJ_per_mol": 0.0, "symmetry_number": 1, "its_clusters_with_outer_waters": [{"hydrogen_bonds_given_to_the_outer_waters": 0, "hydrogen_bonds_taken_from_them": 4, "ωB97M-V_charge_on_them_e": -0.25, "ωB97M-V_chemical_potential_less_that_with_no_outer_waters_kJ_per_mol": -32.2}, {"hydrogen_bonds_given_to_the_outer_waters": 0, "hydrogen_bonds_taken_from_them": 4, "ωB97M-V_charge_on_them_e": -0.27, "ωB97M-V_chemical_potential_less_that_with_no_outer_waters_kJ_per_mol": -30.5}, {"hydrogen_bonds_given_to_the_outer_waters": 0, "hydrogen_bonds_taken_from_them": 4, "ωB97M-V_charge_on_them_e": -0.26, "ωB97M-V_chemical_potential_less_that_with_no_outer_waters_kJ_per_mol": -31.9}]}, {"species": "[CoCl₃(H₂O)₃]⁻", "spin": "quartet", "spins_tried": ["quartet"], "ωB97M-V_⟨S²⟩": 3.755, "coordination_number": 6, "shape": "distorted octahedral", "opposite_each_other": ["Cl and H₂O", "Cl and H₂O", "Cl and H₂O"], "bonds_to_the_centre": [{"donor": "Cl", "B3LYP-D4_lengths_Å": [2.418, 2.42, 2.421], "ωB97M-V_bond_orders": [0.26, 0.26, 0.26]}, {"donor": "H₂O", "B3LYP-D4_lengths_Å": [2.238, 2.238, 2.24], "ωB97M-V_bond_orders": [0.12, 0.12, 0.12]}], "ωB97M-V_charges_e": {"Co": 1.31, "Cl, on average": -0.81, "H₂O, on average": 0.04}, "ωB97M-V_spin_on_the_centre": 2.77, "most_positive_proton": {"on": "O", "ωB97M-V_charge_e": 0.414, "B3LYP-D4_bond_length_Å": 0.972}, "ωB97M-V_levels_eV": {"highest filled": -9.208, "lowest empty": 0.648}, "ωB97M-V_dipole_D": 9.06, "ωB97M-V_SMD_solvation_energy_kJ_per_mol": -262.6, "B3LYP-D4_zero_point_energy_kJ_per_mol": 197.4, "symmetry_number": 3, "searched": {"relaxations by the learned potential": 880, "constitutions ranked by DFT": 26, "forms that DFT began to relax": 27}, "other_forms": [{"form": "[CoCl₃(H₂O)]⁻", "spin": "quartet", "shape": "tetrahedral", "donors": {"Cl": 3, "H₂O": 1}, "free_energy_above_it_with_no_outer_waters_kJ_per_mol": {"ωB97M-V": -23.0, "PBE0-D3(BJ)": -34.1, "r²SCAN-D4": -27.9, "LC-ωPBE-D3(BJ)": -38.7}}, {"form": "[CoCl₃(H₂O)₂]⁻", "spin": "quartet", "shape": "trigonal bipyramidal", "donors": {"Cl": 3, "H₂O": 2}, "free_energy_above_it_with_no_outer_waters_kJ_per_mol": {"ωB97M-V": 4.8, "PBE0-D3(BJ)": -6.0, "r²SCAN-D4": -9.9, "LC-ωPBE-D3(BJ)": -11.3}}], "B3LYP-D4_harmonic_wavenumbers_cm⁻¹": "55 58 77 99 102 107 112 118 134 163 172 177 178 213 220 252 253 268 461 464 471 489 525 528 1583 1587 1590 3718 3720 3722 3790 3793 3795", "B3LYP-D4_atoms_Å": "Co 0.000 0.000 0.000; Cl -2.163 -1.060 -0.215; Cl 1.133 -0.654 -2.035; Cl 1.104 -1.334 1.692; O -0.867 1.669 -1.212; O -0.898 1.127 1.712; O 1.696 1.436 0.278; H 2.221 1.019 0.983; H -0.500 0.702 2.491; H -1.796 1.411 -1.336; H 2.226 1.306 -0.528; H -0.461 1.544 -2.087; H -1.824 0.829 1.721", "forms_compared_with_outer_waters": {"about": "Each is from its own search, and as DFT left it. Their free energies are by ωB97M-V and the learned potential's vibrations, and are unsure by about 10 kJ/mol. ", "forms": [{"form": "[CoCl₃(H₂O)₃]⁻", "spin": "quartet", "shape": "octahedral", "donors": {"Cl": 3, "H₂O": 3}, "free_energy_kJ_per_mol": 0}, {"form": "[CoCl₃(H₂O)]⁻", "spin": "quartet", "shape": "tetrahedral", "donors": {"Cl": 3, "H₂O": 1}, "free_energy_kJ_per_mol": 3}]}, "its_clusters_with_outer_waters": [{"hydrogen_bonds_given_to_the_outer_waters": 5, "hydrogen_bonds_taken_from_them": 9, "ωB97M-V_charge_on_them_e": -0.15, "B3LYP-D4_bonds_to_the_centre_Å": {"Cl": [2.452, 2.475, 2.51], "H₂O": [2.11, 2.207, 2.22]}, "ωB97M-V_chemical_potential_less_that_with_no_outer_waters_kJ_per_mol": -16.1}], "the_first_cluster's_B3LYP-D4_atoms_Å": "Co 0.000 0.000 0.000; Cl -2.204 -1.123 0.427; Cl 0.437 -0.990 -2.226; Cl 1.417 -1.542 1.276; O -0.991 1.559 -1.019; O -0.359 1.177 1.848; O 1.736 1.351 -0.179; H 2.505 1.064 0.336; H 0.499 1.253 2.342; H -1.933 1.692 -0.785; H 2.049 1.437 -1.123; H -0.948 1.638 -1.994; H -0.981 0.735 2.470; O -2.732 -1.126 -2.699; H -2.802 -1.245 -1.729; H -1.762 -1.035 -2.813; O 2.075 1.072 3.053; H 1.917 0.788 3.985; H 2.189 0.229 2.570; O -3.856 1.406 -2.852; H -3.862 1.676 -1.913; H -3.515 0.479 -2.828; O 0.719 3.903 -2.849; H 0.660 4.009 -1.870; H -0.112 3.455 -3.111; O -0.011 -1.805 4.136; H -0.844 -1.308 3.987; H 0.430 -1.783 3.259; O -2.185 -0.226 3.390; H -2.955 0.173 3.824; H -2.514 -0.620 2.554; O 0.800 4.043 -0.045; H 1.142 3.127 0.037; H -0.080 4.006 0.380; O -1.394 2.249 -3.699; H -1.129 1.631 -4.398; H -2.337 2.024 -3.489; O 2.247 1.590 -2.798; H 1.625 0.850 -2.954; H 1.715 2.416 -2.913; O -3.573 1.869 0.019; H -3.096 2.500 0.605; H -3.420 0.986 0.407; O -1.709 3.494 1.341; H -1.195 2.691 1.608; H -1.873 3.981 2.162; O 1.495 0.004 5.541; H 0.888 0.541 6.074; H 0.920 -0.680 5.110"}], "run_times": ["a search by a learned potential (OrbMol-v2, with a cheap continuum), with single points by B3LYP-D4 in C-PCM water in PySCF, 5 runs (3 to 16 atoms): 18 to 285 s each on 8 vCPUs (AMD EPYC).", "relaxation of the likeliest forms by B3LYP-D4 in C-PCM water, in PySCF, 8 runs (10 to 15 atoms): 102 to 858 s each on 8 vCPUs (AMD EPYC, Intel Xeon).", "a search by a learned potential (OrbMol-v2, with a cheap continuum), with single points and forces by B3LYP-D4 in C-PCM water in PySCF, 2 runs (13 to 15 atoms): 250 to 255 s each on 8 vCPUs (AMD EPYC, Intel Xeon).", "relaxation of the likeliest forms by B3LYP-D4 in C-PCM water, in PySCF (3 atoms): 17 s on 4 vCPUs (AMD EPYC).", "vibrations by B3LYP-D4 in C-PCM water, in PySCF, 3 runs (3 to 9 atoms): 5 to 211 s each on 4 vCPUs (AMD EPYC, Intel Xeon).", "def2-TZVPD single points in PySCF, in four functionals in SMD water, and in ωB97M-V also in C-PCM and a vacuum, 11 runs (1 to 15 atoms): 9 to 517 s each on 4 vCPUs (AMD EPYC, Intel Xeon).", "vibrations by B3LYP-D4 in C-PCM water, in PySCF, 4 runs (10 to 15 atoms): 153 to 319 s each on 16 vCPUs (AMD EPYC).", "a search of outer waters by a learned potential (OrbMol-v2, with a cheap continuum), 7 runs (37 to 51 atoms): 419 to 718 s each on 32 vCPUs (AMD EPYC, Intel Xeon).", "relaxation with outer waters by B3LYP-D4 in C-PCM water, in PySCF, 9 runs (37 to 51 atoms): 310 to 1,975 s each on 16 vCPUs (AMD EPYC, Intel Xeon).", "def2-TZVPD single points in PySCF, in three functionals in SMD water, 4 runs (43 to 51 atoms): 1,009 to 1,572 s each on 16 vCPUs (AMD EPYC).", "vibrations with outer waters by B3LYP-D4 in C-PCM water, in PySCF, 9 runs (37 to 51 atoms): 642 to 1,801 s each on 32 vCPUs (AMD EPYC, Intel Xeon).", "single point by B3LYP-D4 in C-PCM water, in PySCF (1 atoms): 11 s on 4 vCPUs (AMD EPYC).", "def2-TZVPD single points in PySCF, in three functionals in SMD water, 3 runs (37 atoms): 535 to 639 s each on 8 vCPUs (AMD EPYC, Intel Xeon).", "a search by a learned potential (OrbMol-v2, with a cheap continuum and a closed-shell stand-in for the centre), with single points by B3LYP-D4 in C-PCM water in PySCF (10 atoms): 106 s on 8 vCPUs (AMD EPYC).", "a search by a learned potential (OrbMol-v2, with a cheap continuum and a closed-shell stand-in for the centre), with single points and forces by B3LYP-D4 in C-PCM water in PySCF (13 atoms): 391 s on 8 vCPUs (AMD EPYC).", "a search of outer waters by a learned potential (OrbMol-v2, with a cheap continuum), with a closed-shell stand-in for the centre, 2 runs (43 to 49 atoms): 638 to 1,220 s each on 32 vCPUs (AMD EPYC, Intel Xeon)."]}